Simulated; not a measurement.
{"formula": "K2SO4", "space_group": "Pnma", "property": "relaxed structure and ground state", "method": {"name": "r²SCAN", "program": "dft", "in_general": "The crystal is relaxed with density functional theory in a plane-wave PAW code, using r²SCAN, a meta-GGA functional, with spin. DFT starts from a learned potential's guess (PET-MAD or PET-OMat) where that lies near the starting structure, and from the starting structure too where the guess goes far. A few collinear magnetic orders are tried wherever a moment survives, and the relaxation keeps the starting symmetry unless such an order lowers it. All this is at 0 K, for perfectly ordered crystals, without zero-point energy, spin–orbit coupling, a Hubbard U or long-range dispersion forces."}, "structure": {"cell": {"a": 7.46, "b": 5.739, "c": 10.038}, "sites": [["K", "4c", 0.0116, 0.25, 0.2013], ["K", "4c", 0.3295, 0.25, 0.9103], ["S", "4c", 0.2671, 0.25, 0.5799], ["O", "4c", 0.2015, 0.25, 0.4398], ["O", "4c", 0.4651, 0.25, 0.5835], ["O", "8d", 0.1975, 0.0388, 0.6481]], "relaxed_in": "r²SCAN", "starting_structure": "a measured one from the Crystallography Open Database", "before_relaxation": {"space_group": "Pnma", "cell": {"a": 7.478, "b": 5.77, "c": 10.071}, "sites": [["K", "4c", 0.0109, 0.25, 0.2045], ["K", "4c", 0.326, 0.25, 0.9106], ["S", "4c", 0.267, 0.25, 0.5801], ["O", "4c", 0.2024, 0.25, 0.4415], ["O", "4c", 0.4632, 0.25, 0.5838], ["O", "8d", 0.1983, 0.0412, 0.6478]]}}, "values": {"volume_Å3_per_atom": 15.35, "density_g_per_cm3": 2.69, "formation_energy_eV_per_atom": -2.047, "cohesive_energy_eV_per_atom": 4.34, "band_gap_eV": 6.29, "least_direct_gap_eV": 6.29, "magnetic_order": "none"}, "measured": ["Measured at 296 K: a = 7.478 Å, b = 5.770 Å and c = 10.071 Å (Ojima et al., Acta Crystallographica B, 1995; COD 2101318). The relaxed volume is 1.1% smaller. In the measured cell, the relaxed fractional coordinates put every atom within 0.04 Å of its measured place."], "notes_on_the_results": {"notes": ["Relaxed K₂SO₄: space group Pnma, 28 atoms in the primitive cell, 15.35 Å³ per atom, 2.69 g/cm³", "Neighbours: K1 has 9 O at 2.71 to 3.11 Å. K2 has 10 O at 2.72 to 3.16 Å [1 more O at 3.43 Å]. S has 4 O (1 at 1.48 and 3 at 1.49 Å). O1 has 1 S at 1.49 Å and 5 K at 2.71 to 3.16 Å. O2 has 1 S at 1.48 Å and 4 K (1 at 2.72, 1 at 2.88 and 2 at 3.11 Å). O3 has 1 S at 1.49 Å and 5 K at 2.73 to 3.06 Å. The shortest K–S distance is 3.27 Å and K–K 3.75 Å.", "Formation energy: −2.047 eV per atom, from bcc K (space group Im-3m), orthorhombic S₈ (space group Fddd) and O₂ molecules.", "Magnetism: no moments survive from a start with parallel spins.", "Band gap (r²SCAN): 6.29 eV, direct, at Γ."]}, "run_times": {"this_calculation": ["r²SCAN single point (28 atoms, 24 k-points, spin-polarised): 1.9 min on 4 vCPUs (Intel Xeon).", "r²SCAN single point (28 atoms, 90 k-points): 9 s on 16 vCPUs (Intel Xeon).", "r²SCAN relaxation (28 atoms, 24 k-points, 6 steps): 17 s on 16 vCPUs (AMD EPYC).", "r²SCAN single point with band energies, 2 runs (28 atoms, 24 k-points): 6 s (bands at 14 k-points) and 19 s (bands at 57 k-points) on 16 vCPUs.", "Together these used 21 vCPU-minutes."]}}